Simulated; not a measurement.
{"formula": "TiNi6Pd", "space_group": "P4/mmm", "property": "Bader charges", "method": {"name": "r²SCAN, with Bader's analysis of the density", "program": "our DFT code", "known_error": "In our tests on over 100 crystals, our DFT code's and VASP's mean charges of an element differed by 0.01 e in the median, and by about 0.3 e at most, in perchlorates, where our DFT code's match a calculation with all the electrons."}, "notes": ["A Bader charge is not an oxidation state: in a salt it's usually smaller, and in an alloy it also counts how the atoms share the space.", "Our own script averages the atoms' charges, and gives any maximum of the density on a bond between two like atoms of a non-metal or metalloid to those atoms.", "Electrons between the atoms, as in an electride, count as an atom's unless the density has a maximum there."], "caution": "The crystal's structure or ground state is in some doubt; see the notes after the results.", "values": {"mean_charges_e": {"Ti": 1.45, "Ni": -0.18, "Pd": -0.37}, "mean_basin_volumes_Å3": {"Ti": 8.9, "Ni": 11.5, "Pd": 14.5}}, "structure": {"cell": {"a": 5.084, "c": 3.578}, "sites": [["Ti", "1a", 0, 0, 0], ["Ni", "2f", 0, 0.5, 0], ["Ni", "4k", 0.2468, 0.2468, 0.5], ["Pd", "1c", 0.5, 0.5, 0]], "relaxed_in": "r²SCAN", "starting_structure": "a calculated one from the Alexandria database"}, "ground_state": {"method": "r²SCAN", "program": "our DFT code", "energy_above_hull_meV_per_atom": 100, "magnetic_order": "ferrimagnetic"}, "notes_on_the_results": {"notes": ["The remaining notes are on the crystal's structure and ground state.", "DFT often gives a metal weak moments that the real one lacks, so this one's may not be real."]}, "run_times": {"this_property": ["Our DFT code, r²SCAN single point with Bader charges (8 atoms, 900 k-points, spin-polarised): 81 s on 4 vCPUs (AMD EPYC)."]}}